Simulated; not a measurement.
{"formula": "La6InSn", "space_group": "P4/mmm", "property": "Bader charges", "method": {"name": "r²SCAN, with Bader's analysis of the density", "program": "our DFT code", "known_error": "In our tests on over 100 crystals, our DFT code's and VASP's mean charges of an element differed by 0.01 e in the median, and by about 0.3 e at most, in perchlorates, where our DFT code's match a calculation with all the electrons."}, "notes": ["A Bader charge is not an oxidation state: in a salt it's usually smaller, and in an alloy it also counts how the atoms share the space.", "Our own script averages the atoms' charges, and gives any maximum of the density on a bond between two like atoms of a non-metal or metalloid to those atoms.", "Electrons between the atoms, as in an electride, count as an atom's unless the density has a maximum there.", "The values leave out spin–orbit coupling."], "caution": "The crystal's structure or ground state is in some doubt; see the notes after the results.", "structure": {"cell": {"a": 5.068, "c": 10.126}, "sites": [["La", "1a", 0, 0, 0], ["La", "1b", 0, 0, 0.5], ["La", "4i", 0, 0.5, 0.2519], ["In", "1c", 0.5, 0.5, 0], ["Sn", "1d", 0.5, 0.5, 0.5]], "relaxed_in": "r²SCAN", "starting_structure": "a calculated one from the Alexandria database"}, "values": {"mean_charges_e": {"La": 0.6, "In": -1.77, "Sn": -1.85}, "mean_basin_volumes_Å3": {"La": 29.5, "In": 41.2, "Sn": 41.9}}, "ground_state": {"method": "r²SCAN", "program": "our DFT code", "energy_above_hull_meV_per_atom": 0, "magnetic_order": "ferromagnetic", "kind_of_order_is_decided_in_this_method": false}, "notes_on_the_results": {"notes": ["The remaining notes are on the crystal's structure and ground state.", "The magnetic order is undecided, since the lowest states are too close to rank with confidence. DFT often gives a metal weak moments that the real one lacks, so this one's may not be real."]}, "run_times": {"this_property": ["Our DFT code, r²SCAN single point with Bader charges (8 atoms, 384 k-points, spin-polarised): 2.0 min on 4 vCPUs (AMD EPYC)."]}}